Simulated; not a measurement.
{"film": "amorphous In–Ga oxide (In:Ga = 1:5)", "defect": "an oxygen vacancy", "method": "Plane-wave PAW DFT in VASP 6.6.1, with the potentials In_d, Ga_d_GW, Zn, O and H, at 450 eV, in a periodic amorphous cell of about 72 metal atoms, made self-consistent at the one k-point (¼, ¼, ¼). Each run begins with a rough one in PBEsol, which in a charged cell gives a BRMIX warning, as it starts from neutral atoms. Every run is a single point at a structure that r²SCAN relaxed in our DFT code, in a cell that a learned potential had quenched. A defect's structure is a minimum from a search about one site. It needn't be the lowest there, nor its charge the stable one. The cell has one defect for about 100 O, and a uniform background cancels any charge. Its O are matched to the perfect film's by the least movement, which also names any vacant site, and a distance from the defect is from the nearest of that site and its H. r²SCAN and LAK are meta-GGAs, and HSE06 is a screened hybrid. A quadrupole coupling, as NMR sees it, is C_Q = eQV_zz/h, where V_zz is the largest principal value in size of the electric field gradient at the nucleus, with the atoms at rest and no spin. η is that tensor's asymmetry, from 0 to 1, and near 1 the sign of C_Q means little. Q is 2.85783 for ²H, −25.58 for ¹⁷O, 772 for ¹¹⁵In, 107 for ⁷¹Ga and 122 for ⁶⁷Zn, in mb (Pyykkö, Mol. Phys. 116, 1328, 2018), the last good to 8%. The cores are frozen, so their polarisation is left out. The atoms described are any H, any hydroxyl's O, the nearest metal to any H on metal and, where electrons are trapped, the nearby metal or pair of metals whose spheres gain most s electrons in r²SCAN. Beside an H, those must also match the metals that hold the electrons in our DFT code. If that leaves no O or no metal, the most changed one is added, which is that within 4 Å whose 1s level the defect moves most, up or down. In, Ga and Zn count as bonded to O within 2.65, 2.35 and 2.5 Å, and to H within 2.45, 2.2 and 2.25, and H to O within 1.3.", "film's_making": "The film is modelled by 8 cubic, periodic and stoichiometric cells of 180 atoms, with no surface and no hydrogen of their own. A learned potential cooled each from a melt, at 10 K/ps from 1,900 to 700 K, at no pressure. r²SCAN relaxed the cells to zero pressure, though a cube keeps a shear stress of about 1 GPa, and aged them: it put a vacancy (neutral, and +2) or a proton at each O, or a hydride beside each metal atom, relaxed, undid that and relaxed again, and kept any form that was over 0.04 eV lower with no O–O or metal–metal bond. A wider search can still find lower ones. A sputtered or ALD film isn't made so, and its structure may differ.", "known_errors": "Against PySCF's r²SCAN with all electrons in 11 small molecules, the gradients at In, Ga and Zn were on average 10 to 12% too small with the usual potentials, and 2 to 4% with semicore ones, which free the next s and p shells. With either they were about 4% too small at O, and 3% too large at H. In four cells of amorphous InGaZnO₄, semicore potentials raised In's by 10%, Ga's by 9% and Zn's by 4%. No value here is corrected for that. In five defects' cells with the usual potentials, a cutoff of 600 eV or four k-points moved an element's in r²SCAN by under 1% on average. No larger cell was tried, and no second code has repeated a film.", "lab_check": "Against seven measured couplings of Zn, Ga and O in crystalline oxides and hydroxides, r²SCAN's median miss was 20%, which misses our bar of 15%, LAK's 20% and HSE06's 18%. r²SCAN's were 20 to 26% too small at three Ga, 43% at the one Zn, and up to 17% too large at three O. With semicore potentials, which we tried afterwards, its median miss was 18%. We found none at In or H, or in a film.", "series": "Quadrupole couplings: oxygen vacancies in amorphous In–Ga oxide (In:Ga = 1:5)", "cell": {"name": "cell 3, site 95", "atoms_with_no_defect": "In12 Ga60 O108", "side_Å": 13.06, "film's_density_g/cm³": 5.5}, "charge": "+2", "metals_about_the_vacant_site_in_the_perfect_film": "Ga3", "atoms_within_4_Å_of_the_defect_or_described_below,_by_their_numbers_in_this_cell,_xyz_in_Å": "the vacant site: 0.00 0.00 0.00; O 128: -1.94 -0.04 -0.63; Ga 22: -1.12 -1.67 -0.43; Ga 39: -1.38 1.71 -0.90; O 172: 0.32 -1.74 -1.68; O 173: 2.67 -0.57 -0.16; O 79: -1.21 2.43 0.82; O 99: -0.72 -2.70 0.98; Ga 30: 2.47 -0.28 1.67; Ga 41: 2.13 -1.52 -1.63; O 104: 1.22 -0.95 2.72; O 139: 1.35 1.31 -2.56; Ga 68: -0.02 -2.38 2.64; O 147: -0.58 2.85 -2.05; O 114: 3.04 1.43 1.37; O 124: -2.06 -2.56 -1.77; O 120: 1.36 3.54 0.04; Ga 54: 1.35 3.20 -1.82; O 80: -3.19 2.10 -1.05; Ga 71: -0.69 -2.42 -3.08", "about_this_form": ["A wider search in r²SCAN has since found a lower form at this site and charge.", "The film doesn't go back once this defect is undone, so its changes include a lasting rearrangement."], "nuclei": [{"nucleus": "¹⁷O of atom 172", "is": "the most changed O within 4 Å", "neighbours_(and_how_many_O_each_metal_has)": "Ga at 1.82 Å (4 O), Ga at 1.85 Å (4 O), Ga at 1.91 Å (4 O)", "from_the_defect_Å": 2.44, "in_the_perfect_film": "Ga at 1.83 Å (5 O), Ga at 1.83 Å (5 O), Ga at 2.04 Å (5 O)", "moved_from_there_Å": 0.36, "in_the_perfect_film_in_r²SCAN": {"C_Q_MHz": 5.5, "η": 0.23}, "C_Q_MHz": {"r²SCAN": 5.87, "LAK": 5.46, "HSE06": 6.09}, "η": {"r²SCAN": 0.15, "LAK": 0.17, "HSE06": 0.14}}, {"nucleus": "⁷¹Ga of atom 54", "is": "the most changed metal within 4 Å", "neighbours": "O at 1.87, 1.89, 1.96, 1.97 and 2.03 Å; nearest metal Ga at 2.97 Å", "from_the_defect_Å": 3.92, "in_the_perfect_film": "O at 1.81, 1.84, 1.84 and 1.86 Å; nearest metal In at 2.85 Å", "moved_from_there_Å": 0.61, "in_the_perfect_film_in_r²SCAN": {"C_Q_MHz": 16.5, "η": 0.18}, "C_Q_MHz": {"r²SCAN": -13.6, "LAK": -13.6, "HSE06": -14.0}, "η": {"r²SCAN": 0.75, "LAK": 0.73, "HSE06": 0.74}}], "other_atoms_within_4_Å": {"columns": "the atom (and its neighbours), its distance from the defect in Å, C_Q in MHz in the perfect film in r²SCAN, the same here in r²SCAN, LAK and HSE06, and η here in r²SCAN", "rows": ["O 128 (Ga3) 2.04 6.60 6.44 6.03 6.60 0.20", "Ga 22 (4 O, was 5 O) 2.06 12.1 -24.8 -24.9 -25.9 0.85", "Ga 39 (4 O) 2.38 10.8 -23.0 -23.1 -24.3 0.56", "O 173 (Ga3, was InGa3) 2.74 2.93 5.37 5.00 5.58 0.41", "O 79 (Ga3) 2.84 5.37 4.81 4.45 4.98 0.03", "O 99 (InGa2) 2.96 5.34 -5.42 -5.09 -5.59 0.97", "Ga 30 (4 O) 2.99 -15.4 -34.0 -34.2 -35.7 0.76", "Ga 41 (4 O, was 5 O) 3.08 -19.9 -8.0 -8.0 -8.4 0.50", "O 104 (Ga3) 3.13 4.99 -5.53 -5.22 -5.68 0.77", "O 139 (Ga3) 3.18 5.68 -3.50 -3.38 -3.54 0.86", "Ga 68 (4 O) 3.55 -23.7 28.5 28.2 29.2 0.59", "O 147 (InGa2) 3.56 -3.63 -4.70 -4.47 -4.84 1.00", "O 114 (Ga3) 3.63 5.44 5.77 5.43 5.94 0.39", "O 124 (Ga3) 3.73 4.84 5.01 4.69 5.16 0.18", "O 120 (Ga3) 3.79 4.69 5.00 4.54 5.21 0.69", "O 80 (Ga3, was InGa2) 3.96 4.52 2.62 2.36 2.81 0.72", "Ga 71 (4 O, was 5 O) 3.97 -23.5 26.7 26.9 27.5 0.47"]}, "run_times": ["r²SCAN ground state, with core levels and field gradients, in VASP, 2 runs (179 to 180 atoms): 642 to 1,043 s each on 16 vCPUs (AMD EPYC, Intel Xeon).", "LAK ground state, with core levels and field gradients, in VASP (179 atoms): 882 s on 16 vCPUs (AMD EPYC).", "HSE06 ground state, with core levels and field gradients, in VASP (179 atoms): 2,910 s on 16 vCPUs (AMD EPYC)."]}